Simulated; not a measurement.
{"formula": "Cu2HfTe2Se", "space_group": "C2/m", "property": "spin–orbit splittings at the band edges", "method": {"name": "r²SCAN with spin–orbit coupling", "program": "dft", "known_error": "In our tests on 11 semiconductors with no atom heavier than tellurium, r²SCAN's split-off energies were typically 5% under the measured ones (in Carrier and Wei, arXiv:cond-mat/0403409), while its gaps are usually too narrow, and its spin splittings have had only one test against measurement (Sakano et al., arXiv:1205.3005)."}, "notes": ["The bands, and so the gap, were made self-consistent with spin–orbit coupling, with no atom moved.", "The crystal has an inversion, which with time reversal keeps every level twofold, so no band's spins are split.", "Coordinates of k are in the reciprocal axes of the conventional cell.", "The remaining notes are on the crystal's structure and ground state.", "The ground state's two gaps alone don't show whether spin–orbit coupling has inverted the bands.", "r²SCAN puts Cu's and Ag's filled d levels too high, so such a compound's gap is typically 0.6 to 1.1 eV too narrow, and can close."], "caution": "Some of these results are doubtful; see the notes after them.", "values": {"r²SCAN_gap_without_the_coupling_eV": 0.13, "r²SCAN_gap_with_the_coupling_eV": 0.06, "valence_top_at": "Γ", "conduction_bottom_at": "zone-boundary point k = (0, 0, 0.5)", "valence_spin_splitting_meV": 0, "valence_spin_splitting_coefficient_α_eV_Å": 0, "conduction_spin_splitting_meV": 0, "conduction_spin_splitting_coefficient_α_eV_Å": 0}, "structure": {"cell": {"a": 20.429, "b": 4.021, "c": 7.226, "beta": 101.54}, "sites": [["Cu", "4i", 0.0511, 0, 0.1441], ["Cu", "4i", 0.2857, 0, 0.5787], ["Hf", "4i", 0.3557, 0, 0.9602], ["Te", "4i", 0.0741, 0, 0.8012], ["Te", "4i", 0.25, 0, 0.2158], ["Se", "4i", 0.4075, 0, 0.6716]], "relaxed_in": "r²SCAN", "starting_structure": "a calculated one from the Open Quantum Materials Database"}, "ground_state": {"method": "r²SCAN", "program": "dft", "energy_above_hull_meV_per_atom": 32, "magnetic_order": "none"}, "notes_on_the_results": {"notes": ["In so narrow a gap the coupling may have inverted the bands, which this calculation doesn't check.", "Without the coupling, neither edge is a threefold level that lies clear of the other bands, so no split-off energy is given."]}, "run_times": {"this_property": ["r²SCAN+SOC single point with band energies (12 atoms, 60 k-points, with a search for the band edges over many further k-points): 26 s on 16 vCPUs (AMD EPYC)."]}}